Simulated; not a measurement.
{"formula": "Sc3CrO6", "space_group": "R-3", "property": "magnetic order and moments", "units": {"net spin moment": "μB per formula unit", "spin moment of Cr": "μB"}, "notes": ["An atom's calculated moment is the spin within a sphere whose radius is about 0.4 of its shortest bond. That isn't what is measured: in an ionic crystal it leaves out part of the ion's spin, a tenth in one test. So no difference from a measured moment is worked out.", "A ground state's magnetic order is among collinear orders.", "A ground state's net spin moment is of the spins alone.", "A ground state's spin moment of Cr is of the spin within an atomic sphere.", "A hybrid's magnetic order is among a few collinear orders from r²SCAN's search.", "The starting structure is a calculated one from the Alexandria database, with 20 atoms in the primitive cell.", "The ground states with a U are in r²SCAN+U (U = 1 eV on Cr) and PBE+U (U = 2.8 eV on Cr).", "Each ground state has the lowest of a few collinear magnetic orders, which needn't be the real crystal's.", "A method without structure_from relaxed the crystal itself. Its time sums all of its runs on this crystal, with any search of magnetic orders. A method with structure_from starts from that ground state, whose runs its time leaves out, and so does one with relaxed_again_from, which then relaxes the crystal by its own method. Runs on elements and free atoms, which many crystals share, are mostly left out too. Machines differ, so like runs' times can differ severalfold. K-points are counted before symmetry."], "calculated": {"the local density approximation": [{"method": "LDA", "program": "our DFT code", "qualified_as": {"net spin moment": "in its own antiferromagnetic order"}, "values": {"magnetic order": "antiferromagnetic", "net spin moment": 0.0, "spin moment of Cr": 2.29}, "vCPU_hours": 1.3, "longest_run": "Our DFT code, LDA single point (80 atoms, 54 k-points, spin-polarised): 1.9 min on 16 vCPUs (AMD EPYC)"}], "GGAs": [{"method": "AM05", "program": "VASP 6.6.1", "qualified_as": {"magnetic order": "undecided"}, "values": {"magnetic order": "ferromagnetic", "net spin moment": 3.0, "spin moment of Cr": 2.36}}, {"method": "BLYP", "program": "our DFT code", "qualified_as": {"net spin moment": "in its own antiferromagnetic order"}, "values": {"magnetic order": "antiferromagnetic", "net spin moment": 0.0, "spin moment of Cr": 2.41}, "vCPU_hours": 2.8, "longest_run": "Our DFT code, BLYP single point (40 atoms, 108 k-points, spin-polarised): 4.5 min on 16 vCPUs (Intel Xeon)"}, {"method": "PBE", "program": "our DFT code", "qualified_as": {"net spin moment": "in its own antiferromagnetic order"}, "values": {"magnetic order": "antiferromagnetic", "net spin moment": 0.0, "spin moment of Cr": 2.38}, "vCPU_hours": 1.7, "longest_run": "Our DFT code, PBE single point with band energies (40 atoms, 108 k-points, bands at 59 k-points, spin-polarised): 73 s on 16 vCPUs (Intel Xeon)"}, {"method": "PBEsol", "program": "our DFT code", "qualified_as": {"net spin moment": "in its own antiferromagnetic order"}, "values": {"magnetic order": "antiferromagnetic", "net spin moment": 0.0, "spin moment of Cr": 2.34}, "vCPU_hours": 1.6, "longest_run": "Our DFT code, PBEsol single point (80 atoms, 54 k-points, spin-polarised): 77 s on 16 vCPUs (AMD EPYC)"}, {"method": "revPBE", "program": "our DFT code", "qualified_as": {"magnetic order": "undecided", "net spin moment": "in its own antiferromagnetic order"}, "values": {"magnetic order": "antiferromagnetic", "net spin moment": 0.0, "spin moment of Cr": 2.42}, "vCPU_hours": 1.4, "longest_run": "Our DFT code, revPBE single point (40 atoms, 108 k-points, spin-polarised): 85 s on 16 vCPUs (AMD EPYC)"}, {"method": "RPBE", "program": "our DFT code", "qualified_as": {"magnetic order": "undecided", "net spin moment": "in its own antiferromagnetic order"}, "values": {"magnetic order": "antiferromagnetic", "net spin moment": 0.0, "spin moment of Cr": 2.43}, "vCPU_hours": 1.6, "longest_run": "Our DFT code, RPBE single point (80 atoms, 54 k-points, spin-polarised): 69 s on 16 vCPUs (AMD EPYC)"}], "GGAs with dispersion forces": [{"method": "BEEF-vdW", "program": "VASP 6.6.1", "qualified_as": {"magnetic order": "undecided"}, "values": {"magnetic order": "ferromagnetic", "net spin moment": 3.0, "spin moment of Cr": 2.45}}, {"method": "optB86b-vdW", "program": "VASP 6.6.1", "qualified_as": {"magnetic order": "undecided"}, "values": {"magnetic order": "ferromagnetic", "net spin moment": 3.0, "spin moment of Cr": 2.38}}, {"method": "optB88-vdW", "program": "VASP 6.6.1", "qualified_as": {"magnetic order": "undecided"}, "values": {"magnetic order": "ferromagnetic", "net spin moment": 3.0, "spin moment of Cr": 2.39}}, {"method": "PBE+D3", "program": "our DFT code", "qualified_as": {"net spin moment": "in its own antiferromagnetic order"}, "values": {"magnetic order": "antiferromagnetic", "net spin moment": 0.0, "spin moment of Cr": 2.37}, "vCPU_hours": 1.5, "longest_run": "Our DFT code, PBE+D3 single point (80 atoms, 54 k-points, spin-polarised): 64 s on 16 vCPUs (AMD EPYC)"}, {"method": "rev-vdW-DF2", "program": "VASP 6.6.1", "qualified_as": {"magnetic order": "undecided"}, "values": {"magnetic order": "ferromagnetic", "net spin moment": 3.0, "spin moment of Cr": 2.38}}, {"method": "revPBE+D3", "program": "our DFT code", "qualified_as": {"net spin moment": "in its own antiferromagnetic order"}, "values": {"magnetic order": "antiferromagnetic", "net spin moment": 0.0, "spin moment of Cr": 2.38}, "vCPU_hours": 2.9, "longest_run": "Our DFT code, revPBE+D3 single point (80 atoms, 54 k-points, spin-polarised): 7.4 min on 16 vCPUs (Intel Xeon)"}, {"method": "rVV10", "program": "VASP 6.6.1", "qualified_as": {"magnetic order": "undecided"}, "values": {"magnetic order": "ferromagnetic", "net spin moment": 3.0, "spin moment of Cr": 2.37}}, {"method": "vdW-DF-cx", "program": "VASP 6.6.1", "qualified_as": {"magnetic order": "undecided"}, "values": {"magnetic order": "ferromagnetic", "net spin moment": 3.0, "spin moment of Cr": 2.38}}, {"method": "vdW-DF2", "program": "VASP 6.6.1", "qualified_as": {"magnetic order": "undecided"}, "values": {"magnetic order": "ferromagnetic", "net spin moment": 3.0, "spin moment of Cr": 2.42}}, {"method": "vdW-DF3-opt2", "program": "VASP 6.6.1", "qualified_as": {"magnetic order": "undecided"}, "values": {"magnetic order": "ferromagnetic", "net spin moment": 3.0, "spin moment of Cr": 2.37}}], "meta-GGAs": [{"method": "LAK", "program": "VASP 6.6.1", "qualified_as": {"magnetic order": "undecided"}, "values": {"magnetic order": "ferromagnetic", "net spin moment": 3.0, "spin moment of Cr": 2.47}}, {"method": "MS2", "program": "VASP 6.6.1", "qualified_as": {"magnetic order": "undecided"}, "caution": "Some of these results are doubtful; see the notes after them.", "values": {"magnetic order": "ferromagnetic", "net spin moment": 3.0, "spin moment of Cr": 2.4}, "notes_on_the_results": {"notes": ["The rougher runs and the final ones disagree by far more than their k-points explain, so they probably reached different fillings of the orbitals. So the differences from parallel spins in the list aren't couplings of the spins and aren't counted as such, and the order is in doubt."]}}, {"method": "revTPSS", "program": "VASP 6.6.1", "qualified_as": {"magnetic order": "undecided"}, "values": {"magnetic order": "ferromagnetic", "net spin moment": 3.0, "spin moment of Cr": 2.38}}, {"method": "r²SCAN", "program": "our DFT code", "qualified_as": {"magnetic order": "undecided", "net spin moment": "in its own antiferromagnetic order"}, "values": {"magnetic order": "antiferromagnetic", "net spin moment": 0.0, "spin moment of Cr": 2.43}, "vCPU_hours": 1.8, "longest_run": "Our DFT code, r²SCAN single point (80 atoms, 54 k-points, spin-polarised): 2.0 min on 16 vCPUs (Intel Xeon)"}, {"method": "r²SCAN+D3", "program": "our DFT code", "qualified_as": {"magnetic order": "undecided", "net spin moment": "in its own antiferromagnetic order"}, "values": {"magnetic order": "antiferromagnetic", "net spin moment": 0.0, "spin moment of Cr": 2.42}, "vCPU_hours": 1.8, "longest_run": "Our DFT code, r²SCAN+D3 single point (80 atoms, 54 k-points, spin-polarised): 1.8 min on 16 vCPUs (Intel Xeon)"}, {"method": "r²SCAN+D4", "program": "our DFT code", "qualified_as": {"magnetic order": "undecided", "net spin moment": "in its own antiferromagnetic order"}, "values": {"magnetic order": "antiferromagnetic", "net spin moment": 0.0, "spin moment of Cr": 2.42}, "vCPU_hours": 1.5, "longest_run": "Our DFT code, r²SCAN+D4 single point with band energies (40 atoms, 108 k-points, bands at 43 k-points, spin-polarised): 72 s on 16 vCPUs (AMD EPYC)"}, {"method": "r²SCAN+rVV10", "program": "our DFT code", "qualified_as": {"magnetic order": "undecided", "net spin moment": "in its own antiferromagnetic order"}, "values": {"magnetic order": "antiferromagnetic", "net spin moment": 0.0, "spin moment of Cr": 2.42}, "vCPU_hours": 1.6, "longest_run": "Our DFT code, r²SCAN+rVV10 single point with band energies (40 atoms, 108 k-points, bands at 43 k-points, spin-polarised): 74 s on 16 vCPUs (AMD EPYC)"}, {"method": "SCAN", "program": "VASP 6.6.1", "qualified_as": {"magnetic order": "undecided"}, "values": {"magnetic order": "ferromagnetic", "net spin moment": 3.0, "spin moment of Cr": 2.41}}], "functionals with a Hubbard U": [{"method": "PBE+U", "program": "our DFT code", "qualified_as": {"magnetic order": "undecided"}, "values": {"magnetic order": "ferromagnetic", "net spin moment": 3.0, "spin moment of Cr": 2.48}, "vCPU_hours": 1.2, "longest_run": "Our DFT code, PBE+U single point (80 atoms, 54 k-points, spin-polarised): 71 s on 16 vCPUs (AMD EPYC)"}, {"method": "r²SCAN+U", "program": "our DFT code", "qualified_as": {"magnetic order": "undecided"}, "values": {"magnetic order": "ferromagnetic", "net spin moment": 3.0, "spin moment of Cr": 2.46}, "vCPU_hours": 1.6, "longest_run": "Our DFT code, r²SCAN+U single point (80 atoms, 54 k-points, spin-polarised): 93 s on 16 vCPUs (AMD EPYC)"}], "hybrid functionals": [{"method": "B3LYP", "program": "our DFT code", "qualified_as": {"magnetic order": "undecided", "net spin moment": "in its own antiferromagnetic order"}, "values": {"magnetic order": "antiferromagnetic", "net spin moment": 0.0, "spin moment of Cr": 2.48}, "vCPU_hours": 5.1, "longest_run": "Our DFT code, B3LYP single point (40 atoms, 2×2×2 k-mesh, spin-polarised): 4.7 min on 16 vCPUs (Intel Xeon)"}, {"method": "HSE06", "program": "our DFT code", "qualified_as": {"magnetic order": "undecided", "net spin moment": "in its own antiferromagnetic order"}, "values": {"magnetic order": "antiferromagnetic", "net spin moment": 0.0, "spin moment of Cr": 2.47}, "vCPU_hours": 4.2, "longest_run": "Our DFT code, HSE06 single point (40 atoms, 2×2×2 k-mesh, spin-polarised): 3.7 min on 16 vCPUs (AMD EPYC)"}, {"method": "HSE06+D3", "program": "our DFT code", "qualified_as": {"magnetic order": "undecided", "net spin moment": "in its own antiferromagnetic order"}, "values": {"magnetic order": "antiferromagnetic", "net spin moment": 0.0, "spin moment of Cr": 2.45}, "vCPU_hours": 4.6, "longest_run": "Our DFT code, HSE06 single point with band energies (40 atoms, 16 k-points, bands at 2 k-points, spin-polarised): 4.9 min on 16 vCPUs (AMD EPYC)"}, {"method": "HSEsol", "program": "our DFT code", "qualified_as": {"magnetic order": "undecided", "net spin moment": "in its own antiferromagnetic order"}, "values": {"magnetic order": "antiferromagnetic", "net spin moment": 0.0, "spin moment of Cr": 2.45}, "vCPU_hours": 7.1, "longest_run": "Our DFT code, HSEsol relaxation (40 atoms, 2×2×2 k-mesh, spin-polarised, 5 steps): 7.5 min on 16 vCPUs (AMD EPYC)"}, {"method": "PBE0", "program": "our DFT code", "qualified_as": {"magnetic order": "undecided", "net spin moment": "in its own antiferromagnetic order"}, "values": {"magnetic order": "antiferromagnetic", "net spin moment": 0.0, "spin moment of Cr": 2.47}, "vCPU_hours": 4.9, "longest_run": "Our DFT code, PBE0 single point (40 atoms, 2×2×2 k-mesh, spin-polarised): 4.8 min on 16 vCPUs (AMD EPYC)"}, {"method": "r²SCAN0", "program": "our DFT code", "qualified_as": {"magnetic order": "undecided", "net spin moment": "in its own antiferromagnetic order"}, "values": {"magnetic order": "antiferromagnetic", "net spin moment": 0.0, "spin moment of Cr": 2.48}, "vCPU_hours": 6.2, "longest_run": "Our DFT code, r²SCAN0 single point (40 atoms, 2×2×2 k-mesh, spin-polarised): 4.6 min on 16 vCPUs (Intel Xeon)"}, {"method": "r²SCANh", "program": "our DFT code", "qualified_as": {"magnetic order": "undecided", "net spin moment": "in its own antiferromagnetic order"}, "values": {"magnetic order": "antiferromagnetic", "net spin moment": 0.0, "spin moment of Cr": 2.46}, "vCPU_hours": 4.3, "longest_run": "Our DFT code, r²SCANh single point with band energies (40 atoms, 16 k-points, bands at 2 k-points, spin-polarised): 3.1 min on 16 vCPUs (Intel Xeon)"}]}, "without_a_value": [{"methods": ["r²SCAN-L in VASP"], "why": "Our set-up doesn't run it."}, {"methods": ["OFR2 in VASP"], "why": "Our set-up doesn't run it."}]}